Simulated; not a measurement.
{"step": "CNH* → NH* + C*", "face": "Al₃Sc(111)", "about": "Part of a network of reactions for the thermal atomic layer deposition of Al3Sc on itself. The slab was cut from the crystal at rev-vdW-DF2's lattice (a = 4.094 Å), and is 7.3 Å thick, with its lowest 50% of atoms held and Al and Sc outermost. In rev-vdW-DF2 it had the lowest surface energy of 9 endings of 5 low-index faces that aren't polar, each in its smallest cell, at chemical potentials midway between those of the film's equilibria with its two neighbouring solids. In rev-vdW-DF2's tests of this slab with Cl, CO and an adatom, a finer k-mesh than the energies' moved an energy of adsorption by up to 0.03 eV (2.3%), a wider cell (where the site was the same) by 0.04 eV (2.8%), and more held layers by 0.11 eV (7.6%), where the percentages are of those energies' mean size.", "method": "Plane-wave PAW DFT in our DFT code. rev-vdW-DF2 made the structures and vibrations, from starts that learned potentials proposed, and r²SCAN+rVV10, optB88-vdW and RPBE are single points on those structures. optB88-vdW is close kin to rev-vdW-DF2, so their agreement shows little, and RPBE has no dispersion, so it binds large fragments too weakly. A star marks what is adsorbed. Each fragment is alone in its cell on a clean face, where a film that grows is crowded and rough. Energies are electronic, with no zero-point energy unless they say so. The slab is Al48Sc16, with its lowest 32 atoms held, in a cell of 1.16 nm² by 22.5 Å, with a dipole correction. Its k-mesh is 2×2 shifted for structures and 3×3 shifted for energies, which are extrapolated from a Gaussian smearing of 0.2 eV. Each energy had a search for lower electronic states. rev-vdW-DF2's also tested for a magnet, and the other methods have spin only where it found one. Wavenumbers are with the slab held still, so by the reduced mass the stretch of a bond to one of its atoms is too low, by up to about half where that atom is much the lighter. Reactants and products are each at their lowest found, and apart, from runs that aren't among those timed here. Atoms count as bonded within 1.22 times the sum of their covalent radii plus 0.1 Å, and hollows of different stacking aren't told apart.", "search": "The learned potential PET-MAD began 18 scans and 40 guesses with the bonds half made, and refined the lowest, which it also tried at 24 other places. Another learned potential climbed from 32 copies of the lowest tops. DFT tried 2 of the lowest paths, and a lower one may exist. Moves between sites and conformers are taken to be faster than the step. One calculator jumped between all these structures, which is the likely cause of any warning on its trajectory's energy.", "known_errors": ["Against 15 barriers of small molecules on Ru, Rh, Ir and NiAl, derived from measurements (three are those of functionals that match molecular beams, one of them RPBE), the mean absolute error was 0.41 eV (46% of the mean size) in rev-vdW-DF2, 0.50 (55%) in r²SCAN+rVV10, 0.35 (39%) in optB88-vdW and 0.16 (18%) in RPBE. On average rev-vdW-DF2 put the 7 from the gas 0.56 eV (77%) too low, the 5 splittings on the surface 0.29 eV (31%) too low and the 3 recombinations 0.28 eV (22%) too high. In rev-vdW-DF2, 29 differences between them of over 0.2 eV (0.87 on average) were 58% off, and 86% had the right sign. So rev-vdW-DF2 missed our pass mark (0.2 eV and 25%, with differences under 50% off and 85% right in sign). RPBE met it. Trends between faces are barely tested. No measured case had a halogen, a precursor or a large ligand, or was on Mo or a silicide.", "A random 162 steps were searched again on PET-MAD alone, about three times as hard and from another seed. In rev-vdW-DF2 its top was over 0.1 eV lower (about 14% of a typical barrier) in 24, and that much higher in 11. Only 10 of the lower ones were converged saddles that lead to the products, and those were at most 0.5 eV lower.", "As a test of the program alone, VASP made r²SCAN+rVV10 single points on the same structures for 1099 steps of smaller fragments without spin. Its barriers differed from our DFT code's by a mean 0.004 eV (0.6% of their mean size), and by at most 0.03."], "outcome": "The top is a saddle that was converged on DFT's forces, with a negative curvature along its mode. DFT relaxations from its two sides gave the structures before and after it. Those could stop at 0.05 eV/Å, so either may be a shelf and no true minimum.", "top_above_the_reactants_eV": {"rev-vdW-DF2": 0.31, "r²SCAN+rVV10": 0.35, "optB88-vdW": 0.28, "RPBE": 0.37, "range": "0.09 eV, 27% of their mean size (0.07 eV without RPBE)"}, "reaction_energy_eV": {"rev-vdW-DF2": -1.79, "r²SCAN+rVV10": -1.8, "optB88-vdW": -1.85, "RPBE": -1.66, "range": "0.19 eV, 11% of their mean size (0.06 eV without RPBE)", "signs": "agree"}, "rates": {"about": "By transition-state theory, at kT/h over the highest in free energy of the top and the two sides, with no tunnelling, diffusion or count of equivalent paths. Where two fragments meet, a constant is per site, and is to be multiplied by both coverages. The adsorbate's atoms vibrate harmonically on a rigid slab, with imaginary modes and those under 50 cm⁻¹ raised to that, which understates the entropy of what is loosely bound.", "°C": [200, 300, 400], "forward": {"rev-vdW-DF2_zero_point_change_to_the_top_eV": -0.05, "rev-vdW-DF2_prefactor_over_the_top_at_300_°C_per_s": "8.2e+12", "log10_rate_constant_per_s": {"rev-vdW-DF2": [10.1, 10.6, 11.0], "r²SCAN+rVV10": [9.7, 10.3, 10.7], "optB88-vdW": [10.4, 10.9, 11.2], "RPBE": [9.4, 10.0, 10.5], "range": [1.0, 0.9, 0.7], "range_without_RPBE": [0.7, 0.6, 0.5]}}, "backward": {"rev-vdW-DF2_zero_point_change_to_the_top_eV": -0.03, "rev-vdW-DF2_prefactor_over_the_top_at_300_°C_per_s": "1.2e+13", "log10_rate_constant_per_s": {"rev-vdW-DF2": [-9.0, -5.1, -2.4], "r²SCAN+rVV10": [-9.5, -5.5, -2.7], "optB88-vdW": [-9.2, -5.3, -2.5], "RPBE": [-8.3, -4.5, -1.9], "range": [1.2, 1.0, 0.8], "range_without_RPBE": [0.5, 0.4, 0.3]}}}, "in_rev-vdW-DF2": {"apart": {"CNH*": "C to 3 Al and 1 Sc; N to 2 Al and 1 Sc", "C*": "C to 4 Al and 2 Sc", "NH*": "N to 2 Al and 1 Sc"}, "along_the_path": {"before": {"eV_against_the_top_on_the_structures_mesh": -0.25, "parting_C1–N2_Å": 1.55, "bonded": "C to 3 Al and 2 Sc; N to 2 Al and 1 Sc"}, "top": {"eV_against_the_top_on_the_structures_mesh": 0.0, "parting_C1–N2_Å": 1.96, "bonded": "C to 3 Al and 2 Sc; N to 2 Al and 1 Sc"}, "after": {"eV_against_the_top_on_the_structures_mesh": -1.16, "parting_C1–N2_Å": 2.78, "bonded": "C to 3 Al and 2 Sc; N to 2 Al and 1 Sc"}}, "at_the_top": {"bonds_to_the_slab_Å": {"C1–Al(s)": [1.92, 1.94, 2.27], "C1–Sc(s)": [2.37, 2.41], "N2–Al(s)": [1.92, 2.04], "N2–Sc(s)": [2.25]}, "own_bonds_Å": {"N2–H3": 1.03}, "bader_charge_e": -3.25, "bader_charges_e": {"C1": -2.04, "N2": -1.57, "H3": 0.36}, "work_function_eV": {"clean": 4.43, "with_it": 4.13}, "d_band_centre_of_the_bonded_atoms_when_clean_eV": 1.94, "largest_move_of_a_slab_atom_Å": 0.51, "wavenumbers_cm-1": "391i 262 309 391 445 742 774 822 3337", "structure_Å": "C1 0.00 0.00 -0.09; N2 1.13 -1.23 0.93; H3 1.03 -1.06 1.94; Sc(s) -0.02 -0.58 -2.39; Sc(s) -0.02 2.40 -0.19; Al(s) -0.21 -2.26 0.00; Al(s) -1.91 0.19 0.02; Al(s) 1.91 0.33 -0.12; Sc(s) 2.81 -2.32 -0.10"}}, "doubts": ["Some of these results are doubtful; see the notes after them."], "notes_on_the_results": {"doubts": ["C* has an atom of C sunk below the slab's outer ones, and lies 0.60 eV in rev-vdW-DF2 under its lowest pose without that. Sites under a face weren't sought, so another face's or fragment's may have been missed."]}, "run_times": ["a search for a fragment's poses with the learned potential PET-MAD (67 atoms): 179 s on 16 vCPUs (AMD EPYC).", "a search for a step's saddles with the learned potential PET-MAD (67 atoms): 459 s on 16 vCPUs (AMD EPYC).", "rev-vdW-DF2 search for a saddle and its ends in our DFT code, with the learned potential PET-MAD choosing the steps, 2 runs (67 atoms): 229 to 257 s each on 16 vCPUs (AMD EPYC).", "rev-vdW-DF2 relaxation of a slab in our DFT code (64 atoms): 17 s on 16 vCPUs (AMD EPYC).", "rev-vdW-DF2 single point on a slab in our DFT code, with a search for lower electronic states, 3 runs (64 to 67 atoms): 12 to 158 s each on 16 vCPUs (AMD EPYC).", "r²SCAN+rVV10 single point on a slab in our DFT code, with a search for lower electronic states, 2 runs (64 to 67 atoms): 69 to 106 s each on 16 vCPUs (AMD EPYC).", "optB88-vdW single point on a slab in our DFT code, with a search for lower electronic states, 2 runs (64 to 67 atoms): 29 to 47 s each on 16 vCPUs (AMD EPYC).", "RPBE single point on a slab in our DFT code, with a search for lower electronic states, 2 runs (64 to 67 atoms): 25 to 44 s each on 16 vCPUs (AMD EPYC, Intel Xeon).", "searches for saddles and their ends with a learned potential, and not DFT (67 atoms): 13 s on one shared H100.", "rev-vdW-DF2 force constants of an adsorbate by finite differences in our DFT code (67 atoms): 217 s on 16 vCPUs (AMD EPYC)."]}